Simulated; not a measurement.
{"formula": "Zn4Si2O7(OH)2·H2O", "space_group": "Imm2", "property": "the elastic constants, and the bulk, shear and Young's moduli", "method": {"name": "small strains, starting from the crystal as relaxed in rev-vdW-DF2", "program": "VASP 6.6.1", "run_in": "rev-vdW-DF2", "as_run": ["VASP strained the relaxed crystal, in rev-vdW-DF2."], "in_general": "The cell is strained slightly along each independent direction, its atoms are relaxed, and the elastic constants are read from the stresses, in the ground state's own method and magnetic order. The moduli are Hill's means for a dense polycrystal at 0 K. They say how a perfect crystal gives at first, and nothing of when it yields or breaks. Our DFT code, VASP or ABINIT gives the forces and stresses, and our own scripts fit the constants to them. Outside our DFT code they also relax the atoms, and they correct VASP's stress for its cutoff."}, "notes": ["VASP strained the relaxed crystal, in rev-vdW-DF2."], "caution": "Some of these results are doubtful; see the notes after them.", "values": {"bulk_modulus_in_GPa": null, "shear_modulus_in_GPa": null, "Young's_modulus_in_GPa": null}, "structure": {"cell": {"a": 8.467, "b": 10.785, "c": 5.118}, "sites": [["Zn", "8e", 0.2035, 0.1617, 0], ["H", "4c", 0.379, 0, 0.1758], ["H", "4c", 0.4106, 0, 0.6489], ["Si", "4d", 0, 0.1463, 0.5071], ["O", "2a", 0, 0, 0.5967], ["O", "2b", 0, 0.5, 0.0265], ["O", "4c", 0.3066, 0, 0.0264], ["O", "4d", 0, 0.1647, 0.1904], ["O", "8e", 0.1607, 0.2057, 0.6344]], "relaxed_in": "rev-vdW-DF2", "starting_structure": "a measured one from the Crystallography Open Database"}, "notes_on_the_results": {"notes": ["Stiffness: a strain of about 1% moves atoms by up to 0.30 Å, too far for the stresses to be taken as linear in it, so there are no reliable elastic constants. The crystal is very soft along that motion, or unstable. Atoms of the site H1 move furthest, one of them roughly along [10−2], under the strain ε₂ = −1%, ε₅ = +1.5% (x along a and y in the plane of a and b).", "A linear fit to the stresses all the same gives, in GPa, C₁₁ = 108, C₁₂ = 77.5, C₁₃ = 51.2, C₂₂ = 137, C₂₃ = 51.7, C₃₃ = 113, C₄₄ = 15.4, C₅₅ = 18.5, C₆₆ = 20.7 (atoms relaxed under strains of about 1%, x along a and y in the plane of a and b). Hill's mean of those gives a bulk modulus of 78.9 GPa and a shear modulus of 21.8 GPa. These numbers may be far off, and don't count as results."]}, "run_times": {"this_calculation": ["The learned potential PET-OMat, finite-difference Hessian to precondition DFT's relaxation, 6 runs (20 atoms): 21 to 23 s each on 4 vCPUs (AMD EPYC), summing to 2.2 min.", "VASP, rev-vdW-DF2 relaxation in a fixed cell for the elastic constants, 6 runs (20 atoms, 96 k-points): from 3.8 min (3 steps) to 14 min (15 steps) on 32 vCPUs, summing to 45 min.", "Together these used 24 vCPU-hours."]}}